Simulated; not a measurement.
{"formula": "Sr3CaCu2O6", "space_group": "Cm", "property": "relaxed structure and formation energy", "method": {"name": "r²SCAN+U (U = 3 eV on Cu)", "program": "dft", "known_error": "On oxides, oxysalts and halides of mono- and divalent Cu in our tests, each left out of the fit of its elements' energies, it missed measured formation enthalpies by 0.02 eV per atom on average. Its competing phases and elements may have used one too. Put on one zero, their energies agreed within 0.13 meV per atom in nine of ten, but about one magnetic run in fifty ended in another state."}, "notes": ["A learned potential took the relaxation's first steps, and DFT finished it. No distortion of lower symmetry was looked for, except any that an order of spins or orbitals brings, so the crystal may be unstable against one.", "The hull is built from a list of measured and predicted phases of these elements, in the same method. Most of those were relaxed by a learned potential and then loosely by DFT, which in a few left the potential's cell as it was.", "The energies of the metals with a U, and of O₂, F₂ and Cl₂, each have a shift that is fitted to measured formation enthalpies.", "A label such as Sr1 counts that element's sites, in the structure's order.", "The formation energy is relative to fcc Sr (ferromagnetic in r²SCAN, unlike the real metal; the moments lower it by about 8 meV per atom), fcc Ca, Cu's fitted energy and O₂'s fitted energy.", "Our list of phases has no other structure of this formula, so none was compared.", "The relaxed crystal is itself among the listed phases, one from the Materials Project.", "Its gap is called direct or indirect in the zone of the magnetic cell, which is twice as large as the crystal's primitive cell and folds its bands.", "In our tests on ten oxides and oxychlorides of divalent Cu, the gap in r²SCAN with a U missed measured ones by 0.4 eV on average, and was from 1.0 too narrow to 0.4 too wide.", "r²SCAN+U can choose the wrong magnetic order, or give one to a crystal that really has none."], "caution": "Some of these results are doubtful; see the notes after them.", "structure": {"cell": {"a": 13.03, "b": 3.88, "c": 6.883, "beta": 105.29}, "sites": [["Sr", "2a", 0, 0, 0], ["Sr", "2a", 0.0019, 0, 0.4969], ["Sr", "2a", 0.2969, 0, 0.6467], ["Ca", "2a", 0.2966, 0, 0.1463], ["Cu", "2a", 0.6493, 0, 0.3142], ["Cu", "2a", 0.6502, 0, 0.8319], ["O", "2a", 0.1524, 0, 0.3158], ["O", "2a", 0.1529, 0, 0.8335], ["O", "2a", 0.4903, 0, 0.2434], ["O", "2a", 0.4938, 0, 0.7445], ["O", "2a", 0.8049, 0, 0.3894], ["O", "2a", 0.8048, 0, 0.9124]], "relaxed_in": "r²SCAN+U (U = 3 eV on Cu)", "before_relaxation": {"source": "a calculated one from the Materials Project", "space_group": "Cm", "cell": {"a": 13.029, "b": 3.937, "c": 6.967, "beta": 105.5}, "sites": [["Sr", "2a", 0, 0, 0], ["Sr", "2a", 0.0006, 0, 0.4951], ["Sr", "2a", 0.2957, 0, 0.6453], ["Ca", "2a", 0.2941, 0, 0.1446], ["Cu", "2a", 0.6477, 0, 0.3155], ["Cu", "2a", 0.6493, 0, 0.828], ["O", "2a", 0.1514, 0, 0.3159], ["O", "2a", 0.152, 0, 0.8311], ["O", "2a", 0.4882, 0, 0.2421], ["O", "2a", 0.4936, 0, 0.7437], ["O", "2a", 0.8032, 0, 0.3884], ["O", "2a", 0.8032, 0, 0.91]]}}, "values": {"formation_energy_eV_per_atom": -2.389, "energy_above_hull_meV_per_atom": 11, "band_gap_eV": 1.66, "gap_is_direct": false, "least_direct_gap_eV": 1.7, "density_g_per_cm3": 5.2, "volume_Å3_per_atom": 13.99, "magnetic_order": "antiferromagnetic", "kind_of_order_is_decided_in_this_method": true, "net_moment_μB_per_formula_unit": 0.0, "dimensions_of_bonding": 3, "is_polar": true, "nearest_neighbours_Å": {"Cu–O": 1.94, "Ca–O": 2.43, "Sr–O": 2.45}, "neighbours": {"Sr1 and Sr2": "7 O at 2.45 to 2.61 Å", "Sr3": "7 O (1 at 2.47, 2 at 2.54 and 4 at 2.65 Å)", "Ca": "7 O at 2.43 to 2.55 Å", "Cu1 and Cu2": "4 O at 1.94 to 2.00 Å [CuO₄ square]", "O1 and O2": "2 Cu at 1.94 Å (178° apart), 1 Ca at 2.45 to 2.46 Å and 3 Sr at 2.53 to 2.61 Å", "O3": "1 Cu at 2.00 Å, 1 Ca at 2.43 Å and 4 Sr at 2.59 Å", "O4": "1 Cu at 1.97 Å and 5 Sr (1 at 2.47, 2 at 2.60 and 2 at 2.61 Å)", "O5 and O6": "1 Cu at 1.94 to 1.96 Å, 3 Sr at 2.45 to 2.65 Å and 2 Ca at 2.54 to 2.55 Å"}, "shortest_distances_of_other_pairs_Å": {"Ca–Cu": 3.15, "Sr–Cu": 3.16, "Cu–Cu": 3.32, "Sr–Sr": 3.41, "Sr–Ca": 3.44, "Ca–Ca": 3.88}, "lowest_mixture_of_other_formulas": [{"formula": "Sr2CuO3", "space_group": "Immm", "share_of_atoms": 0.5, "formation_energy_eV_per_atom": -2.375, "structure_is_from": "the Materials Project"}, {"formula": "SrCuO2", "space_group": "Cmcm", "share_of_atoms": 0.333, "formation_energy_eV_per_atom": -1.993, "structure_is_from": "the Materials Project"}, {"formula": "CaO", "space_group": "Fm-3m", "share_of_atoms": 0.167, "formation_energy_eV_per_atom": -3.293, "structure_is_from": "the Materials Project"}], "energy_above_that_mixture_meV_per_atom": 11}, "notes_on_the_results": {"notes": ["Occupations of the d shells' natural orbitals, out of 1 for each spin, with U = 3 eV on Cu: Cu1, majority 1.00 × 3, 0.97 × 2 and minority 1.00 × 3, 0.96, 0.49; Cu2, majority 1.00 × 3, 0.97 × 2 and minority 1.00 × 3, 0.96, 0.49.", "The electrons with a U may settle in several states, and this is the lowest that a search found in this cell."]}, "run_times": {"relaxation_and_ground_state": ["The learned potential PET-MAD, first guess at the structure, which DFT may not use (12 atoms): 12 s on 4 vCPUs (AMD EPYC).", "r²SCAN+U single point, 3 runs (12 atoms): from 16 s (160 k-points, light settings) to 34 s (72 k-points, spin-polarised) on 4 vCPUs (AMD EPYC), summing to 81 s.", "r²SCAN+U single point, 17 runs (spin-polarised): from 10 s (24 atoms, 18 k-points, light settings) to 1.8 min (48 atoms, 48 k-points, light settings) on 16 vCPUs (AMD EPYC), summing to 9.7 min.", "r²SCAN+U search for the lowest filling of the orbitals, 2 runs (spin-polarised, light settings): 21 s (24 atoms, 12 k-points) and 25 s (12 atoms, 16 k-points) on 4 vCPUs (AMD EPYC).", "r²SCAN+U relaxation, 2 runs (spin-polarised): 35 s (24 atoms, 36 k-points, 5 steps) and 63 s (12 atoms, 240 k-points, 7 steps) on 16 vCPUs (AMD EPYC).", "r²SCAN+U single point (12 atoms, 540 k-points, spin-polarised): 4.4 min on 16 vCPUs (AMD EPYC).", "r²SCAN+U single point with band energies, 3 runs (24 atoms, 120 k-points, spin-polarised): from 56 s (bands at 30 k-points) to 2.2 min (bands at 118 k-points) on 16 vCPUs (AMD EPYC), summing to 4.3 min.", "Together these used 5.5 vCPU-hours."]}}